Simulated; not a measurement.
{"property": "how strain changes a hop's barrier", "host": "silicon", "formula": "Si", "defect": "an interstitial S", "symbol": "S_i", "method": "Plane-wave PAW DFT, in a supercell of 256 sites with one k-point away from Γ, Gaussian smearing of 0.01 eV and no symmetry, at 0 K and without vibrations, dispersion or spin–orbit coupling. The starts are the lowest form and the highest saddle of the lowest path for long-range travel that a search with elastic bands had found in r²SCAN, without strain and with an older build. r²SCAN relaxed the atoms to 0.005 eV/Å without strain, and to 0.01 at each strain of the series. The saddle, to twice those forces, came from a minimum-mode search that tested its curvature and order once but not its ends, and was mostly followed by relaxations across that mode and our own Newton steps along it. HSE06 and PBEsol each moved the atoms again, without strain. Each method has its own lattice and elastic constants, and its cutoff's middle is 450 eV in r²SCAN, 390 eV in HSE06 and 390 eV in PBEsol. Each relaxed cell was searched for lower electronic states. A strained one starts from the unstrained structure and magnetic order, so another form may come lower under strain. Dipoles come from the stress less the perfect supercell's, averaged over the defect's own symmetry.", "known_error": "This kind missed its check against measurements. The main methods missed five measured migration volumes, all small, by 93% of their mean size on average. Only one was in a host with a gap, germanium, where r²SCAN has the right sign but over twice the size. No saddle's anisotropy was checked. A migration volume can depend on the supercell's size, mostly in oxides and Ge. In r²SCAN a larger supercell changed 13 of 77 migration volumes by over 10% and 0.5 Å³, with a median of 19% among those. Ten of them were among the 32 in oxides, and two among the five in Ge.", "definitions": "Strain and stress are positive in tension. The conventional cell's a lies along x and its b in the plane of x and y, and tensors are listed as xx, yy, zz, yz, xz and xy. The elastic dipole is minus the formation energy's slope in the strain, with the atoms' chemical potentials fixed. The relaxation volume is that energy's slope in the pressure, where 1 Å³ is 6.24 meV/GPa. It's the crystal's change of volume at a fixed number of sites. An atom's listed neighbours are only its nearest, and may leave out bonds that are over about a tenth longer. The barrier is the saddle's energy over the lowest form's, which needn't lie beside it, and leaves out the defect's formation. The migration dipole is the saddle's less the mean over the lowest form's orientations, and a positive migration volume means that pressure raises the barrier. Under biaxial strain the crystal is a film on the named plane with a free face, and under uniaxial stress a bar along the named direction with free sides, both by linear elasticity. Slopes are for the printed orientation under each equivalent plane or direction. The series takes at each sign the one that lowers the energy most, as if the defect could turn, and does so for the form and the saddle separately, so it gives the easiest copy of this hop, which needn't be enough for long-range travel. The barrier's slopes hold only while a strain splits the lowest form's orientations by less than kT.", "notes": ["This charge needn't be the stable one at a given Fermi level."], "host_crystal": {"space_group": "Fd-3m", "a_b_c_Å": {"r²SCAN": [5.444, 5.444, 5.444], "HSE06": [5.439, 5.439, 5.439], "PBEsol": [5.432, 5.432, 5.432]}, "volume_per_atom_Å3": {"r²SCAN": 20.17, "HSE06": 20.11, "PBEsol": 20.04}, "bulk_modulus_GPa": {"r²SCAN": 97, "HSE06": 98, "PBEsol": 94}, "elastic_constants_in_r²SCAN_GPa": {"C11": 168, "C12": 61, "C44": 81}, "band_gap_eV": {"r²SCAN": 0.77, "HSE06": 1.14, "PBEsol": 0.47}, "gap_under_pressure_meV_per_GPa": {"r²SCAN": -17.7, "HSE06": -17.8, "PBEsol": -18.8}}, "lowest_form": {"charge": 0, "net_spin_μB": 0, "structure_in_r²SCAN": {"point_group_within_0.04_Å": "2", "in_words": "One S lies between the sites, with 2 Si at 2.10 Å. One Si has 1 S at 2.10 Å and 3 Si at 2.31 to 2.36 Å, and lies 0.67 Å from a site of Si, which in the perfect crystal has 4 neighbours at a mean 2.36 Å. The host's other largest moves are Si by 0.67 Å.", "nearest_atoms_Å": ["Si -0.18 0.88 0.54", "S 0.18 -0.88 -0.54", "Si 1.95 -1.25 -1.61", "Si 1.58 1.93 1.60", "Si -1.28 2.00 -1.18", "Si -1.36 -0.79 1.71"]}, "elastic_dipole_eV": {"r²SCAN": [11.4, 11.4, 11.2, 7.1, -7.1, -5.8], "HSE06": [11.1, 11.1, 11.1, 7.1, -7.1, -5.7], "PBEsol": [9.7, 9.7, 9.6, 6.2, -6.2, -4.9]}, "relaxation_volume_Å3": {"r²SCAN": 18.7, "HSE06": 18.2, "PBEsol": 16.5}}, "saddle": {"charge": 0, "net_spin_μB": 0, "structure_in_r²SCAN": {"point_group_within_0.04_Å": "m", "in_words": "One S lies between the sites, with 3 Si at 2.10 to 2.23 Å. One Si has 1 S at 2.10 Å and 2 Si at 2.25 Å, and lies 0.96 Å from a site of Si, which in the perfect crystal has 4 neighbours at a mean 2.36 Å. The host's other largest moves are Si by 0.40 Å, Si by 0.39 Å, Si by 0.39 Å and Si by 0.31 Å.", "nearest_atoms_Å": ["Si 1.03 0.15 0.15", "S -1.03 -0.15 -0.15", "Si -1.65 1.65 -1.30", "Si -1.65 -1.30 1.65", "Si 1.76 -1.36 -1.36", "Si 1.65 1.68 1.68"]}, "elastic_dipole_eV": {"r²SCAN": [23.0, 4.9, 4.9, 2.9, -0.4, -0.4], "HSE06": [22.4, 4.8, 4.8, 3.2, -0.4, -0.4], "PBEsol": [19.9, 3.7, 3.7, 3.0, -0.5, -0.5]}, "relaxation_volume_Å3": {"r²SCAN": 18.1, "HSE06": 17.4, "PBEsol": 15.5}}, "hop": {"largest_moves_between_its_ends": "S by (0.7, -1.4, 0.7) Å and Si by (0.0, 0.8, -0.8) Å", "barrier_eV": {"r²SCAN": 1.43, "HSE06": 1.53, "PBEsol": 1.24}, "migration_dipole_eV": {"r²SCAN": [11.6, -6.4, -6.4, 2.9, -0.4, -0.4], "HSE06": [11.3, -6.3, -6.3, 3.2, -0.4, -0.4], "PBEsol": [10.2, -6.0, -6.0, 3.0, -0.5, -0.5]}, "migration_volume_Å3": {"r²SCAN": -0.7, "HSE06": -0.7, "PBEsol": -1.0}, "slopes_of_the_barrier": {"meV_per_%_of_biaxial_strain": {"(0 0 1), (0 1 0)": {"r²SCAN": -99, "HSE06": -97, "PBEsol": -90}, "(1 0 0)": {"r²SCAN": 213, "HSE06": 210, "PBEsol": 200}}, "meV_per_%_of_strain_under_uniaxial_stress": {"[1 1 0], [1 0 1]": {"r²SCAN": -43, "HSE06": -41, "PBEsol": -37}, "[1 -1 0], [1 0 -1]": {"r²SCAN": -50, "HSE06": -49, "PBEsol": -47}, "[0 1 1]": {"r²SCAN": 69, "HSE06": 64, "PBEsol": 61}, "[0 1 -1]": {"r²SCAN": 131, "HSE06": 133, "PBEsol": 125}}}, "classical_rates_with_an_assumed_prefactor_of_1e13_per_s": {"at_400_°C": {"log10_of_hops_per_s": {"r²SCAN": 2.3, "HSE06": 1.5, "PBEsol": 3.7}, "factor_at_1_GPa_of_pressure": {"r²SCAN": 1.1, "HSE06": 1.1, "PBEsol": 1.1}, "range_of_the_methods_in_decades": 2.2}, "at_1000_°C": {"log10_of_hops_per_s": {"r²SCAN": 7.3, "HSE06": 6.9, "PBEsol": 8.1}, "factor_at_1_GPa_of_pressure": {"r²SCAN": 1.0, "HSE06": 1.0, "PBEsol": 1.1}, "range_of_the_methods_in_decades": 1.1}}}, "agreement_of_the_methods": "Each of the defect's volumes and slopes has 3 methods. Of the 9 that aren't close to zero, they agree on every sign, and their range is a median 11% of the largest size.", "series_in_r²SCAN": {"hydrostatic_pressure": {"volume_change_%": [-1.5, 0.0, 1.5], "pressure_GPa": [1.5, 0.0, -1.4], "lowest_form": {"change_in_formation_energy_meV": [172, 0, -168], "mean_distance_from_S_to_its_2_nearest_Si_Å": [2.096, 2.099, 2.101]}, "saddle": {"change_in_formation_energy_meV": [165, 0, -162], "mean_distance_from_S_to_its_3_nearest_Si_Å": [2.179, 2.185, 2.191]}, "barrier_eV": [1.423, 1.429, 1.435]}, "biaxial_strain_on_(0 0 1)_unless_another_is_named": {"strain_%": [-2.0, -1.0, 0.0, 1.0, 2.0], "stress_GPa": [-3.91, -1.9, 0.0, 1.78, 3.46], "volume_change_per_unit_strain": 1.27, "lowest_form": {"plane": ["(0 1 0)", "(0 1 0)", null, "(0 0 1)", "(0 0 1)"], "change_in_formation_energy_meV": [279, 141, 0, -146, -292], "mean_distance_from_S_to_its_2_nearest_Si_Å": [2.096, 2.097, 2.099, 2.102, 2.105]}, "saddle": {"plane": ["(1 0 0)", "(1 0 0)", null, "(0 0 1)", "(0 0 1)"], "change_in_formation_energy_meV": [-162, -76, 0, -247, -501], "mean_distance_from_S_to_its_3_nearest_Si_Å": [2.169, 2.177, 2.185, 2.189, 2.194]}, "barrier_eV": [0.989, 1.213, 1.429, 1.328, 1.22]}, "uniaxial_stress_along_[1 1 0]_unless_another_is_named": {"strain_%": [-1.0, 0.0, 1.0], "stress_GPa": [-1.76, 0.0, 1.69], "volume_change_per_unit_strain": 0.59, "lowest_form": {"direction": ["[1 0 1]", null, "[1 0 -1]"], "change_in_formation_energy_meV": [-11, 0, -142], "mean_distance_from_S_to_its_2_nearest_Si_Å": [2.098, 2.099, 2.1]}, "saddle": {"direction": ["[0 1 -1]", null, "[1 -1 0]"], "change_in_formation_energy_meV": [-68, 0, -125], "mean_distance_from_S_to_its_3_nearest_Si_Å": [2.178, 2.185, 2.187]}, "barrier_eV": [1.372, 1.429, 1.447]}}, "run_times": ["r²SCAN relaxation and search for lower states of the perfect supercell, in the DFT code (256 atoms): 158 s on 16 vCPUs (AMD EPYC).", "r²SCAN relaxation and search for lower states, in the DFT code (257 atoms): 242 s on 16 vCPUs (AMD EPYC).", "r²SCAN relaxations and searches for lower states under strain of the perfect supercell, in the DFT code, 8 runs (256 atoms): 170 to 340 s each on 16 vCPUs (AMD EPYC).", "r²SCAN relaxations and searches for lower states under strain, in the DFT code (257 atoms): 1,511 s on 16 vCPUs (AMD EPYC).", "r²SCAN saddle search and search for lower states, in the DFT code (257 atoms): 1,044 s on 16 vCPUs (AMD EPYC).", "r²SCAN saddle searches and searches for lower states under strain, in the DFT code (257 atoms): 2,674 s on 16 vCPUs (AMD EPYC).", "HSE06 relaxation and search for lower states of the perfect supercell, in the DFT code (256 atoms): 30 s on one H200.", "HSE06 relaxation and search for lower states, in the DFT code (257 atoms): 38 s on one H200.", "HSE06 saddle search and search for lower states, in the DFT code (257 atoms): 36 s on one H200.", "PBEsol relaxation and search for lower states of the perfect supercell, in the DFT code (256 atoms): 60 s on 16 vCPUs (AMD EPYC).", "PBEsol relaxation and search for lower states, in the DFT code (257 atoms): 146 s on 16 vCPUs (AMD EPYC).", "PBEsol saddle search and search for lower states, in the DFT code (257 atoms): 129 s on 16 vCPUs (AMD EPYC)."]}